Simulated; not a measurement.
{"formula": "ZrP2O6F2", "space_group": "P-3m1", "property": "phonon spectrum", "method": {"name": "harmonic phonons by finite displacements in r²SCAN+rVV10", "program": "The DFT code for the forces and phonopy 4.13 for the interpolation, with our own scripts for the force constants and sums", "known_error": "In our tests of r²SCAN on insulators without moments, the highest optical frequency at Γ, without any longitudinal shift, was typically 1.3% from the measured one (91 crystals) and the entropy at 298 K 1.2% (62), with nine in ten within about 6 and 4%, but one soft polar mode was 30% too low."}, "notes": ["The force constants are from frozen waves at 4 distinct wavevectors, on a superlattice that is at least 10 Å across.", "The LO–TO splitting is from Born charges and ε∞ found by perturbation theory with r²SCAN.", "The optical frequencies at Γ are without the shift of the longitudinal modes.", "The sums over the modes are given whether or not the crystal survives to each temperature, and leave out anharmonicity and thermal expansion.", "An instability between the calculated wavevectors could be missed, as could a weak one to a uniform strain.", "The Debye temperature is that of a Debye spectrum with the same mean frequency, and can lie far from the usual one, which rests on the sound waves.", "The dispersion's lines are in the reciprocal axes of the conventional cell, and run from Γ up to the wave that doubles the primitive cell. A point with * is interpolated, which is least sure for the lowest branches, and can make a real mode imaginary. At ζ = 0 the longitudinal modes have their shift for that direction.", "The remaining notes are on the crystal's structure and ground state.", "The gap in r²SCAN+rVV10 is typically 20 to 30% too narrow, by our tests."], "caution": "Some of these results are doubtful; see the notes after them.", "structure": {"cell": {"a": 5.464, "c": 5.695}, "sites": [["Zr", "1a", 0, 0, 0], ["P", "2d", "1/3", "2/3", 0.2771], ["O", "6i", 0.1796, 0.8204, 0.2067], ["F", "2d", "1/3", "2/3", 0.549]], "relaxed_in": "r²SCAN+rVV10", "starting_structure": "a calculated one, made by putting other elements into a structure from the Materials Project or the Crystallography Open Database and relaxing it with the learned potential PET-OMat"}, "values": {"has_imaginary_modes": null, "highest_frequency_cm-1": 1306, "optical_frequencies_at_gamma_cm-1": [12, 12, 68, 168, 168, 170, 201, 201, 245, 245, 247, 309, 368, 368, 399, 399, 474, 514, 579, 579, 585, 585, 895, 896, 1083, 1099, 1099, 1103, 1103, 1154], "highest_longitudinal_frequency_at_gamma_cm-1": 1291, "frequencies_at_zone_boundary_cm-1": {"L": [26, 46, 81, 120, 127, 160, 181, 182, 185, 198, 225, 232, 237, 240, 313, 353, 388, 391, 392, 493, 497, 580, 585, 586, 602, 898, 907, 1088, 1100, 1105, 1107, 1116, 1279], "A": [45, 61, 61, 64, 64, 70, 160, 160, 170, 184, 184, 237, 253, 253, 355, 356, 356, 408, 408, 516, 517, 572, 572, 590, 590, 896, 938, 1099, 1099, 1103, 1103, 1134, 1169], "M": [58, 66, 77, 107, 128, 152, 179, 185, 191, 197, 225, 233, 234, 245, 327, 355, 384, 391, 396, 488, 499, 565, 592, 597, 600, 892, 895, 1095, 1100, 1102, 1104, 1121, 1306]}, "dispersion_cm-1": {"(ζ, 0, 0)": {"ζ = 0": [0, 0, 0, 12, 12, 68, 168, 169, 170, 201, 201, 245, 247, 309, 325, 368, 399, 399, 408, 474, 514, 579, 579, 585, 585, 895, 896, 1083, 1099, 1103, 1103, 1154, 1291], "ζ = 1/4*": [37, 45, 67, 83, 89, 115, 173, 177, 192, 199, 199, 228, 249, 277, 332, 362, 391, 396, 399, 479, 508, 566, 578, 598, 600, 894, 895, 1089, 1101, 1103, 1103, 1135, 1300], "ζ = 1/2": [58, 66, 77, 107, 128, 152, 179, 185, 191, 197, 225, 233, 234, 245, 327, 355, 384, 391, 396, 488, 499, 565, 592, 597, 600, 892, 895, 1095, 1100, 1102, 1104, 1121, 1306]}, "(ζ, ζ, 0)": {"ζ = 0": [0, 0, 0, 12, 12, 68, 168, 169, 170, 201, 201, 245, 247, 309, 325, 368, 399, 399, 408, 474, 514, 579, 579, 585, 585, 895, 896, 1083, 1099, 1103, 1103, 1154, 1291], "ζ = 1/3*": [64, 94, 94, 129, 136, 136, 174, 198, 198, 207, 207, 224, 232, 287, 287, 355, 379, 379, 402, 493, 493, 565, 589, 605, 605, 893, 893, 1087, 1087, 1097, 1129, 1129, 1297], "ζ = 1/2": [58, 66, 77, 107, 128, 152, 179, 185, 191, 197, 225, 233, 234, 245, 327, 355, 384, 391, 396, 488, 499, 565, 592, 597, 600, 892, 895, 1095, 1100, 1102, 1104, 1121, 1306]}, "(0, 0, ζ)": {"ζ = 0": [0, 0, 0, 12, 12, 68, 168, 168, 170, 201, 201, 245, 245, 247, 351, 368, 368, 399, 399, 514, 518, 579, 579, 585, 585, 895, 931, 1099, 1099, 1103, 1103, 1154, 1157], "ζ = 1/4*": [32, 40, 40, 46, 46, 69, 164, 164, 170, 193, 193, 242, 249, 249, 353, 362, 362, 404, 404, 515, 518, 575, 575, 588, 588, 896, 935, 1099, 1099, 1103, 1103, 1141, 1166], "ζ = 1/2": [45, 61, 61, 64, 64, 70, 160, 160, 170, 184, 184, 237, 253, 253, 355, 356, 356, 408, 408, 516, 517, 572, 572, 590, 590, 896, 938, 1099, 1099, 1103, 1103, 1134, 1169]}}, "density_of_states": {"bin_width_cm-1": 100, "percent_of_modes": [11, 19, 13, 13, 5, 12, 2, 0, 4, 2, 6, 10, 3, 0]}, "mean_frequency_cm-1": 485, "mean_frequency_by_element_cm-1": {"Zr": 234, "P": 665, "O": 503, "F": 375}, "debye_temperature_of_the_mean_frequency_K": 930, "widest_gap_cm-1": 286, "branch_groups": [{"branches": 19, "range_cm-1": [0, 408], "kinetic_energy_percent": {"O": 55, "F": 22, "Zr": 15}}, {"branches": 2, "range_cm-1": [474, 518], "kinetic_energy_percent": {"O": 60, "P": 20, "F": 19}}, {"branches": 4, "range_cm-1": [561, 606], "kinetic_energy_percent": {"O": 51, "P": 35}}, {"branches": 2, "range_cm-1": [892, 938], "kinetic_energy_percent": {"F": 56, "P": 38}}, {"branches": 6, "range_cm-1": [1079, 1306], "kinetic_energy_percent": {"O": 70, "P": 29}}], "zero_point_energy_meV_per_atom": 90.2, "vibrational_free_energy_meV_per_atom": {"50 K": 90, "100 K": 88, "200 K": 78, "298 K": 62, "600 K": -19, "1000 K": -177}, "vibrational_entropy_J_per_K_mol_atoms": {"50 K": 1.9, "100 K": 5.6, "200 K": 12.7, "298 K": 18.6, "600 K": 32.0, "1000 K": 43.6}, "isochoric_heat_capacity_J_per_K_mol_atoms": {"50 K": 3.3, "100 K": 7.6, "200 K": 13.1, "298 K": 16.5, "600 K": 21.5, "1000 K": 23.5}, "isochoric_specific_heat_at_298_K_J_per_g_K": 0.63, "mean_on_site_force_constant_N_per_m": {"Zr": 413, "P": 1078, "O": 378, "F": 249}, "rms_displacement_along_one_axis_at_298_K_Å": null, "rms_displacement_along_one_axis_at_0_K_Å": null, "rms_displacement_by_axis_at_298_K_Å": null}, "ground_state": {"method": "r²SCAN+rVV10", "program": "dft", "energy_above_hull_meV_per_atom": 0, "magnetic_order": "none"}, "notes_on_the_results": {"notes": ["The mode of 12 cm⁻¹ at Γ is within the calculation's noise of zero, and so might be imaginary.", "The zone's boundary is listed only where a wave doubles the cell. The softest mode there has 33% of its kinetic energy on F, 31% on Zr and 29% on O. F moves furthest.", "A mode at Γ or on the zone's boundary is too soft, beside the calculation's noise, to be sure of its frequency or that it's real, so the displacements are unsettled and may be far off, and the sums at 50 to 200 K are less sure than the rest.", "The remaining notes are on the crystal's structure and ground state.", "The crystal's relaxation moved far from the starting structure."]}, "run_times": {"this_property": ["r²SCAN+rVV10 single point, 11 runs (11 atoms, 72 k-points): 8 to 13 s each on 4 vCPUs (AMD EPYC), summing to 2.2 min.", "r²SCAN+rVV10 single point, 27 runs (22 atoms, 36 k-points): 6 to 11 s each on 16 vCPUs (AMD EPYC), summing to 3.7 min.", "r²SCAN DFPT permittivity and Born charges with their ground state (11 atoms, 72 k-points, further k-points of its own for the field's response): 13 s on 16 vCPUs (AMD EPYC).", "phonopy, phonon spectrum and thermal properties from given force constants (11 atoms): 9 s on 4 vCPUs (Intel Xeon).", "phonopy, phonon density of states from given force constants (11 atoms): 5 s on 4 vCPUs (Intel Xeon).", "phonopy, phonon dispersion from given force constants (11 atoms): 2 s on 4 vCPUs (Intel Xeon).", "Together these used 72 vCPU-minutes."]}}